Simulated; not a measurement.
{"formula": "Hf5TiIn6", "space_group": "Immm", "property": "Bader charges", "method": {"name": "r²SCAN, with Bader's analysis of the density", "program": "our DFT code", "known_error": "In our tests on over 100 crystals, our DFT code's and VASP's mean charges of an element differed by 0.01 e in the median, and by about 0.3 e at most, in perchlorates, where our DFT code's match a calculation with all the electrons."}, "notes": ["A Bader charge is not an oxidation state: in a salt it's usually smaller, and in an alloy it also counts how the atoms share the space.", "Our own script averages the atoms' charges, and gives any maximum of the density on a bond between two like atoms of a non-metal or metalloid to those atoms.", "Electrons between the atoms, as in an electride, count as an atom's unless the density has a maximum there.", "The values leave out spin–orbit coupling.", "The remaining notes are on the crystal's structure and ground state.", "r²SCAN can give a metal moments that are too large, or that the real one lacks, and can choose the wrong order."], "values": {"mean_charges_e": {"Hf": 0.79, "Ti": 0.85, "In": -0.8}, "mean_basin_volumes_Å3": {"Hf": 18.5, "Ti": 14.3, "In": 24.2}}, "structure": {"cell": {"a": 4.354, "b": 8.854, "c": 13.068}, "sites": [["Hf", "2a", 0, 0, 0], ["Hf", "4i", 0, 0, 0.3358], ["Hf", "4j", 0.5, 0, 0.1666], ["Ti", "2d", 0.5, 0, 0.5], ["In", "4h", 0, 0.2472, 0.5], ["In", "8l", 0, 0.2515, 0.1655]], "relaxed_in": "r²SCAN", "starting_structure": "a calculated one from the Alexandria database"}, "ground_state": {"method": "r²SCAN", "program": "our DFT code", "energy_above_hull_meV_per_atom": 4, "magnetic_order": "antiferromagnetic"}, "run_times": {"this_property": ["Our DFT code, r²SCAN single point with Bader charges (24 atoms, 200 k-points, spin-polarised): 3.1 min on 16 vCPUs (AMD EPYC)."]}}